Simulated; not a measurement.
{"formula": "K2Cd(CN)4", "space_group": "Fd-3m", "property": "relaxed structure and ground state", "method": {"name": "rVV10", "program": "VASP 6.6.1", "in_general": "The crystal is relaxed with density functional theory in VASP, a plane-wave PAW code, using rVV10, a nonlocal van der Waals functional, with spin. DFT starts from a learned potential's guess (PET-MAD or PET-OMat) where that lies near the starting structure, and from the starting structure too where the guess goes far. A few collinear magnetic orders are tried wherever a moment survives, and the relaxation keeps the starting symmetry unless such an order lowers it. All this is at 0 K, for perfectly ordered crystals, without zero-point energy, spin–orbit coupling or a Hubbard U. VASP gives the energies, forces and stresses, and our own optimiser moves the atoms and the cell, with the stress corrected for the finite cutoff."}, "values": {"volume_Å3_per_atom": 23.83, "density_g_per_cm3": 1.87, "formation_energy_eV_per_atom": -0.107, "band_gap_eV": 5.86, "least_direct_gap_eV": 5.93, "magnetic_order": "none"}, "structure": {"origin_choice": 2, "cell": {"a": 12.8}, "sites": [["K", "16c", 0, 0, 0], ["Cd", "8b", 0.375, 0.375, 0.375], ["C", "32e", 0.2748, 0.2748, 0.2748], ["N", "32e", 0.2221, 0.2221, 0.2221]], "relaxed_in": "rVV10", "starting_structure": "a calculated one from the Materials Project", "before_relaxation": {"space_group": "Fd-3m", "origin_choice": 2, "cell": {"a": 13.063}, "sites": [["K", "16c", 0, 0, 0], ["Cd", "8b", 0.375, 0.375, 0.375], ["C", "32e", 0.2767, 0.2767, 0.2767], ["N", "32e", 0.2249, 0.2249, 0.2249]]}}, "notes_on_the_results": {"notes": ["Relaxed K₂Cd(CN)₄: space group Fd-3m, 22 atoms in the primitive cell, 23.83 Å³ per atom, 1.87 g/cm³", "Neighbours: K has 6 N at 2.89 Å. Cd has 4 C at 2.22 Å [CdC₄ tetrahedron]. C has 1 N at 1.17 Å and 1 Cd at 2.22 Å (N–C–Cd 180°). N has 1 C at 1.17 Å and 3 K at 2.89 Å.", "Formation energy: −0.107 eV per atom, from bcc K (space group Im-3m), hcp Cd (space group P6_3/mmc), graphite (space group P6_3/mmc) and N₂ molecules.", "Magnetism: no moments survive from a start with parallel spins.", "Band gap (rVV10): 5.86 eV, indirect, from X to Γ. The least direct gap is 5.93 eV, at X."]}, "run_times": {"this_calculation": ["The learned potential PET-MAD, first guess at the structure, which DFT may not use (22 atoms): 13 s on 4 vCPUs (AMD EPYC).", "VASP, rVV10 single point, 2 runs (22 atoms): 52 s (2×2×2 k-mesh, spin-polarised, light settings) and 85 s (4×4×4 k-mesh) on 32 vCPUs (Intel Xeon).", "The learned potential PET-OMat, finite-difference Hessian to precondition DFT's relaxation (22 atoms): 8 s on 4 vCPUs (AMD EPYC).", "VASP, rVV10 relaxation (22 atoms, 2×2×2 k-mesh, 4 steps): 2.9 min on 32 vCPUs (AMD EPYC).", "VASP, rVV10 single point with band energies (22 atoms, 16 k-points, bands at 46 k-points): 3.3 min on 32 vCPUs (AMD EPYC).", "Together these used 4.5 vCPU-hours."]}}